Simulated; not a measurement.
{"formula": "Cs2TlIn3I6", "space_group": "C2/m", "property": "relaxed structure and formation energy", "method": {"name": "r²SCAN+rVV10", "program": "our DFT code"}, "notes": ["A learned potential took the relaxation's first steps, and DFT finished it. No distortion of lower symmetry was looked for, except any that an order of spins or orbitals brings, so the crystal may be unstable against one.", "The values with spin–orbit coupling rest on a further run, with no atom moved. All the others leave it out. In our tests on six compounds, our DFT code and VASP differed by 0.01 eV per atom on average in the coupling's effect on the formation energy.", "The hull is built from a list of measured and predicted phases of these elements, in the same method. Most of those were relaxed by a learned potential and then loosely by DFT, which in a few left the potential's cell as it was.", "Without spin–orbit coupling, which lowers free atoms of Tl, Pb, Bi and Po, the cohesive energy is too high.", "A label such as In1 counts that element's sites, in the structure's order.", "The formation energy is relative to bcc Cs, hcp Tl, fcc In and solid I₂.", "Our list of phases has no other structure of this formula, so none was compared.", "Without spin–orbit coupling, the gap in r²SCAN+rVV10 of a halide of Tl or Pb is typically about 10% too narrow.", "With spin–orbit coupling a gap in r²SCAN+rVV10 is usually too narrow, so it needn't be nearer the real one than the gap without."], "caution": "Some of these results are doubtful; see the notes after them.", "values": {"formation_energy_eV_per_atom": -0.93, "energy_above_hull_meV_per_atom": 52, "cohesive_energy_eV_per_atom": 2.64, "band_gap_eV": 2.25, "gap_is_direct": false, "least_direct_gap_eV": 2.3, "density_g_per_cm3": 4.93, "volume_Å3_per_atom": 44.28, "magnetic_order": "none", "formation_energy_with_spin_orbit_eV_per_atom": -0.904, "band_gap_with_spin_orbit_eV": 2.09, "least_direct_gap_with_spin_orbit_eV": 2.1, "dimensions_of_bonding": 3, "is_polar": false, "nearest_neighbours_Å": {"In–I": 3.22, "Tl–I": 3.38, "Cs–I": 3.75}, "neighbours": {"Cs": "7 I at 3.75 to 3.97 Å and 2 In at 4.13 Å", "Tl": "6 I (2 at 3.38 and 4 at 3.59 Å) [TlI₆ octahedron, angles 85 to 95°]", "In1": "6 I (2 at 3.35 and 4 at 3.58 Å) [InI₆ octahedron, angles 86 to 94°]", "In2": "5 I (1 at 3.22, 2 at 3.44 and 2 at 3.45 Å) and 2 Cs at 4.13 Å [InI₅ square pyramid]", "I1": "3 In (1 at 3.35 and 2 at 3.45 Å) and 3 Cs (2 at 3.75 and 1 at 3.91 Å)", "I2": "1 Tl at 3.38 Å, 2 In at 3.44 Å and 3 Cs (2 at 3.75 and 1 at 3.90 Å)", "I3": "3 In (1 at 3.22 and 2 at 3.58 Å), 2 Tl at 3.59 Å and 1 Cs at 3.97 Å"}, "lowest_mixture_of_other_formulas": [{"formula": "InI", "space_group": "Cmcm", "share_of_atoms": 0.5, "formation_energy_eV_per_atom": -0.522, "structure_is_from": "the Materials Project"}, {"formula": "CsI", "space_group": "Pm-3m", "share_of_atoms": 0.333, "formation_energy_eV_per_atom": -1.802, "structure_is_from": "the Materials Project"}, {"formula": "TlI", "space_group": "Cmcm", "share_of_atoms": 0.167, "formation_energy_eV_per_atom": -0.724, "structure_is_from": "the Materials Project"}], "energy_above_that_mixture_meV_per_atom": 52}, "structure": {"cell": {"a": 20.767, "b": 5.243, "c": 9.76, "beta": 90.31}, "sites": [["Cs", "4i", 0.3159, 0, 0.7497], ["Tl", "2a", 0, 0, 0], ["In", "2c", 0, 0, 0.5], ["In", "4i", 0.338, 0, 0.2497], ["I", "4i", 0.1612, 0, 0.5202], ["I", "4i", 0.1625, 0, -0.0208], ["I", "4i", 0.4929, 0, 0.2509]], "relaxed_in": "r²SCAN+rVV10", "before_relaxation": {"source": "a calculated one from the Alexandria database", "space_group": "C2/m", "cell": {"a": 22.502, "b": 5.178, "c": 10.362, "beta": 102.66}, "sites": [["Cs", "4i", 0.3347, 0, 0.6763], ["Tl", "2a", 0, 0, 0], ["In", "2c", 0, 0, 0.5], ["In", "4i", 0.3348, 0, 0.1689], ["I", "4i", 0.1593, 0, 0.593], ["I", "4i", 0.1623, 0, 0.0545], ["I", "4i", 0.4916, 0, 0.246]]}}, "notes_on_the_results": {"notes": ["The crystal's relaxation moved far from the starting structure.", "Through its 6 I, Tl shares edges with 2 Tl and 6 In, and corners with 4 In. Through its 6 I, In1 shares edges with 2 Tl and 6 In, and corners with 4 Tl. Through its 5 I, In2 shares edges with 2 Tl and 4 In. That count leaves out Cs.", "No moments survive from a start with parallel spins.", "The band gap is indirect, from the zone-boundary point k = (1, 0, 0) to Γ. The least direct gap lies at the zone-boundary point k = (1, 0, 0). Here k is in the reciprocal axes of the conventional cell."], "on_the_method": {"known_error": "On compounds with a large volume per atom in our tests, it missed measured formation enthalpies by 0.06 eV per atom and volumes by 1.7% on average. Its competing phases and elements may have used any of our builds. Put on one zero, their energies agreed within 0.13 meV per atom in nine of ten, but about one magnetic run in fifty ended in another state."}}, "run_times": {"relaxation_and_ground_state": ["The learned potential PET-MAD, first guess at the structure, which DFT may not use (12 atoms): 10 s on 4 vCPUs (Intel Xeon).", "Our DFT code, r²SCAN+rVV10 single point (12 atoms, 25 k-points, spin-polarised): 8 s on 16 vCPUs (Intel Xeon).", "Our DFT code, r²SCAN+rVV10 single point (12 atoms, 10 k-points): 18 s on 4 vCPUs (Intel Xeon).", "Our DFT code, r²SCAN+rVV10 relaxation, 3 runs (12 atoms): from 9 s (80 k-points, 2 steps) to 32 s (25 k-points, 12 steps) on 16 vCPUs, summing to 51 s.", "Our DFT code, r²SCAN+rVV10 single point with band energies, 2 runs (12 atoms, 25 k-points): 10 s (bands at 19 k-points) and 15 s (bands at 55 k-points) on 16 vCPUs (Intel Xeon).", "Our DFT code, r²SCAN+rVV10+SOC single point with band energies, 2 runs (12 atoms, 10 k-points): 19 s (bands at 10 k-points) and 19 s (with a search for the band edges over many further k-points) on 16 vCPUs (Intel Xeon).", "Together these used 34 vCPU-minutes."]}}